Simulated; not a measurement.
{"formula": "C14H20AuNS", "space_group": "P-1", "property": "Mössbauer parameters", "of": {"nucleus": "197Au"}, "method": {"name": "r²SCAN+rVV10", "program": "dft", "known_error": "Those of linear gold(I) were 11 to 38% too small, and those of square-planar gold(III) up to 1.9 mm/s off, most of all where the measured one is near zero."}, "notes": ["Spin–orbit coupling is left out, which can move the gradients at and beside Au. In our tests it moved some heavy elements' by next to nothing, and Bi's in Bi₂Se₃ by over half.", "The line was fitted to shifts from −1.47 to +2.45 mm/s, so one outside that range may be further off.", "The remaining notes are on the crystal's structure and ground state.", "In a crystal of molecules, the gap in r²SCAN+rVV10 was typically 35 to 45% narrower than by G₀W₀ in our tests."], "values": {"sites": {"Au": {"isomer_shift_mm_per_s": null, "quadrupole_splitting_mm_per_s": -8.14, "Vzz_1e21_V_per_m2": -76.4, "asymmetry": 0.15, "Vzz_axis": "towards a neighbouring C"}}}, "structure": {"cell": {"a": 5.314, "b": 7.352, "c": 18.494, "alpha": 86.93, "beta": 86.68, "gamma": 70.12}, "sites": [["N", "2i", 0.2192, 0.1813, 0.0589], ["H", "2i", -0.025, 0.3085, 0.444], ["H", "2i", 0.0855, 0.0911, 0.6927], ["H", "2i", 0.059, 0.8057, 0.1827], ["H", "2i", 0.07, 0.311, 0.5333], ["H", "2i", 0.095, 0.1809, 0.1979], ["H", "2i", 0.1485, 0.209, 0.3299], ["H", "2i", 0.1448, 0.4899, 0.7464], ["H", "2i", 0.1735, 0.0917, 0.4874], ["H", "2i", 0.202, 0.3806, 0.1763], ["H", "2i", 0.2351, 0.817, 0.4054], ["H", "2i", 0.2593, 0.4081, 0.3125], ["H", "2i", 0.2912, 0.3885, 0.6221], ["H", "2i", 0.3511, 0.4405, 0.4447], ["H", "2i", 0.3014, 0.7859, 0.6329], ["H", "2i", 0.3633, 0.794, 0.7661], ["H", "2i", 0.4318, 0.9721, 0.6091], ["H", "2i", 0.4297, 0.8157, 0.9031], ["H", "2i", 0.4863, 0.9729, 0.12], ["H", "2i", 0.4673, 0.9961, 0.7465], ["H", "2i", 0.4566, 0.7648, 0.5061], ["Au", "2i", 0.2506, 0.6748, 0.0458], ["C", "2i", 0.0446, 0.2366, 0.0197], ["C", "2i", 0.121, 0.8219, 0.2957], ["C", "2i", 0.139, 0.247, 0.4807], ["C", "2i", 0.2024, 0.764, 0.2253], ["C", "2i", 0.2715, 0.2233, 0.1851], ["C", "2i", 0.301, 0.7691, 0.351], ["C", "2i", 0.3275, 0.2498, 0.3185], ["C", "2i", 0.3515, 0.403, 0.7347], ["C", "2i", 0.3929, 0.2844, 0.4525], ["C", "2i", 0.4066, 0.1312, 0.1146], ["C", "2i", 0.4347, 0.3449, 0.6646], ["C", "2i", 0.4611, 0.1621, 0.2472], ["C", "2i", 0.4689, 0.6519, 0.209], ["C", "2i", 0.4876, 0.8147, 0.6181], ["S", "2i", 0.3995, 0.4225, 0.8786]], "relaxed_in": "r²SCAN+rVV10", "starting_structure": "a measured one from the Crystallography Open Database"}, "ground_state": {"method": "r²SCAN+rVV10", "program": "dft", "energy_above_hull_meV_per_atom": 134, "magnetic_order": "none"}, "notes_on_the_results": {"notes": ["The parameters are for atoms at rest. Velocities are for the γ ray of 77.3 keV. The splitting has the sign of eQVzz, for the ground level's tabulated quadrupole moment Q of +547 mb (Stone, IAEA, INDC(NDS)-0833, 2021).", "At Au the isomer shift comes out as +4.06 mm/s.", "By Löwdin's projections in the DFT code, Au's d orbitals hold 9.55 electrons, and dxy + dx²−y² − (dxz + dyz)/2 − dz² is +0.34, with z along the axis of Vzz. These counts move charge from anions to cations, so they compare only between sites with like neighbours, and to about 0.03 electron. A positive imbalance makes Vzz more positive, but uneven p orbitals, which aren't counted, often outweigh it.", "The isomer shift is against a source in Pt, from the density at the nucleus by a straight line that is fitted to the measured shifts of 12 sites. It misses those by nearly a fifth of their range, so the shift isn't given as a value.", "The remaining notes are on the crystal's structure and ground state.", "Its volume ends 6% smaller than in the measured structure from which it began. The calculation leaves out thermal and zero-point expansion."]}, "run_times": {"this_property": ["r²SCAN+rVV10 single point with electric field gradients (74 atoms, 60 k-points): 2.0 min on 4 vCPUs (Intel Xeon).", "r²SCAN+rVV10 single point (74 atoms, 60 k-points): 28 s on 16 vCPUs (AMD EPYC).", "Together these used 15 vCPU-minutes."]}}